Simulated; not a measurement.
{"formula": "Hf3Si2", "space_group": "P4/mbm", "property": "relaxed structure and ground state", "method": {"name": "RPBE", "program": "dft", "in_general": "The crystal is relaxed with density functional theory in a plane-wave PAW code, using RPBE, a GGA functional, with spin. DFT starts from a learned potential's guess (PET-MAD or PET-OMat) where that lies near the starting structure, and from the starting structure too where the guess goes far. A few collinear magnetic orders are tried wherever a moment survives, and the relaxation keeps the starting symmetry unless such an order lowers it. All this is at 0 K, for perfectly ordered crystals, without zero-point energy, spin–orbit coupling, a Hubbard U or long-range dispersion forces."}, "structure": {"cell": {"a": 7.072, "c": 3.7}, "sites": [["Hf", "2a", 0, 0, 0], ["Hf", "4h", 0.1731, 0.6731, 0.5], ["Si", "4g", 0.376, 0.876, 0]], "relaxed_in": "RPBE", "starting_structure": "a calculated one from the Materials Project", "before_relaxation": {"space_group": "P4/mbm", "cell": {"a": 6.99, "c": 3.663}, "sites": [["Hf", "2a", 0, 0, 0], ["Hf", "4h", 0.1732, 0.6732, 0.5], ["Si", "4g", 0.3764, 0.8764, 0]]}}, "values": {"volume_Å3_per_atom": 18.5, "density_g_per_cm3": 10.62, "formation_energy_eV_per_atom": -0.769, "band_gap_eV": 0.0, "magnetic_order": "none"}, "notes_on_the_results": {"notes": ["Relaxed Hf₃Si₂: space group P4/mbm, 10 atoms in the primitive cell, 18.50 Å³ per atom, 10.62 g/cm³", "Neighbours: Hf1 has 4 Si at 2.80 Å and 10 Hf (8 at 3.20 and 2 at 3.70 Å). Hf2 has 6 Si (2 at 2.75 and 4 at 2.82 Å) and 11 Hf (4 at 3.20, 1 at 3.46 and 6 at 3.70 Å). Si has 1 Si at 2.48 Å and 8 Hf (2 at 2.75, 2 at 2.80 and 4 at 2.82 Å).", "Formation energy: −0.769 eV per atom, from hcp Hf (space group P6_3/mmc) and Si (space group Fd-3m).", "Magnetism: no moments. No lower state came from starting with parallel or opposed spins.", "Band gap (RPBE): none, so it is a metal. The density of states at the Fermi level, averaged over about 0.1 eV, is 0.71 per eV per atom."]}, "run_times": {"this_calculation": ["RPBE single point, 13 runs: from 5 s (10 atoms, 180 k-points, light settings) to 32 s (20 atoms, 96 k-points, spin-polarised, light settings) on 4 vCPUs (AMD EPYC), summing to 3.5 min.", "RPBE relaxation (10 atoms, 216 k-points, 6 steps): 17 s on 4 vCPUs (AMD EPYC).", "RPBE single point with band energies (10 atoms, 224 k-points, bands at 138 k-points): 25 s on 4 vCPUs (AMD EPYC).", "Together these used 17 vCPU-minutes."]}}